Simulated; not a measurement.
{"material": "amorphous In₅₂Sn₃₂W₁₆ oxide", "family": "amorphous oxide semiconductors", "design": {"base": "In", "second": "W", "second_percent": 16, "third": "Sn", "third_percent": 32, "fourth": null, "fourth_percent": 0}, "nominal_atomic_percent": {"In": 17.93, "O": 65.52, "Sn": 11.03, "W": 5.52}, "method": "One cell of this glass, which learned potentials quenched from the melt and DFT then relaxed. One cell's values scatter about the glass's. Springs kept the hot anions from pairing. So fast a quench leaves more disorder than a real glass has, and the composition may really crystallise or unmix. VASP then calculated the cells in r²SCAN+rVV10 at one k-point, without spin. A cell counts as relaxed if no force is over 0.15 eV/Å. A learned potential proposes how the ions follow a strain or a field, and directions in which it slides are pinned. That can leave one cell's modulus a fifth too high. The moduli are Voigt's averages, an upper bound. Neighbours are counted within 1.32 times the cation's usual distance to its three nearest anions, and their means are over the cations. The mean bond length averages each kind of bond's median. The formation energy is from the elements' crystals and molecules, whose runs had their own cutoff and k-meshes, with no correction. The electrons' responses are plain r²SCAN's. The spectrum is of independent electrons on a finer mesh, with the empty bands raised by HSE06's shift. Tauc's line is fitted where α is 30,000 to 200,000 per cm, and no gap is given where it ends well below the cells' lowest transitions. The index is at 633 nm, from ε∞ in a finite field, with that spectrum's dispersion.", "check_against_measurements": {"summary": "Against measurements on dense films and bulk glasses of oxides and oxynitrides, this method's mean error, and its root-mean-square error in a change, were: density 1% low and 5% (45 cases); Young's modulus 18% low and 21% (29 cases); index 1% high and 3% (34 cases); dielectric constant κ 3% low and 37% (76 cases); Tauc gap 13% low and 23% (31 cases, and 1 with no value). Over amorphous materials of all sorts, they were 1% high and 2% for 50 bond lengths, and 1% high and 13% for 53 coordination numbers. No formation energy or thermal conductivity was compared.", "properties": {"density": {"bar": "met", "least_change_taken_as_resolved": "12%"}, "Young's modulus": {"bar": "missed, with an error in a change of 21% (23% among films), against a bar of 11% and 64% for predicting no change", "least_change_taken_as_resolved": "26%"}, "refractive index": {"bar": "missed, with an error in a change of 4.1% among films, against a bar of 3.5% and 19% for predicting no change", "least_change_taken_as_resolved": "7%"}, "dielectric constant κ": {"bar": "missed, with an error in a change of 37% (45% among films), against a bar of 15% and 90% for predicting no change", "least_change_taken_as_resolved": "57%"}, "mean bond length": {"bar": "missed, with an error in a change of 2.7% among films, against a bar of 2% and 22% for predicting no change", "least_change_taken_as_resolved": "4%"}, "mean coordination number": {"bar": "missed, with an error in a change of 13% (15% among films), against a bar of 10% and 69% for predicting no change", "least_change_taken_as_resolved": "17%"}}}, "atoms_in_the_cell": {"In": 18, "O": 64, "Sn": 11, "W": 5}, "density_g_per_cm3": 6.87, "youngs_modulus_gpa": 104.822, "mean_coordination": 5.706, "mean_bond_length_angstrom": 2.092, "formation_energy_ev_per_atom": -1.863, "bulk_modulus_gpa": 94.827, "shear_modulus_gpa": 39.833, "failures": [], "structure_from_the_learned_potential": {"cubic_cell_side_angstrom": 10.884, "positions_angstrom": {"In": [[7.217, 3.754, 1.671], [5.459, 1.005, 1.188], [6.234, 6.278, 5.29], [1.526, 7.29, 9.687], [7.755, 7.871, 8.676], [7.226, 3.702, 9.288], [3.888, 6.048, 2.336], [8.769, 0.524, 7.856], [2.448, 6.491, 6.328], [1.544, 0.19, 8.901], [9.692, 5.552, 7.45], [10.04, 1.992, 0.011], [9.891, 9.564, 10.467], [7.958, 2.971, 5.486], [3.502, 9.683, 6.694], [7.212, 7.732, 2.546], [0.032, 0.532, 5.448], [0.948, 4.613, 1.207]], "O": [[5.419, 5.152, 9.64], [1.318, 10.217, 6.68], [7.756, 0.677, 4.298], [7.617, 5.862, 1.393], [5.347, 7.039, 3.523], [8.811, 7.792, 10.563], [0.516, 9.034, 8.723], [6.147, 1.883, 6.064], [9.397, 1.717, 6.349], [8.354, 9.791, 8.986], [3.623, 2.908, 5.489], [5.696, 10.341, 6.932], [10.203, 5.717, 1.931], [0.569, 8.378, 0.468], [3.163, 8.596, 10.61], [0.824, 7.85, 5.533], [10.388, 0.722, 9.257], [2.748, 7.894, 2.665], [8.669, 9.341, 2.798], [8.342, 5.662, 9.1], [0.556, 4.756, 3.907], [0.653, 6.674, 7.736], [8.39, 3.567, 3.389], [8.768, 3.672, 0.022], [0.277, 5.637, 10.347], [1.841, 10.715, 2.769], [7.247, 1.572, 8.808], [3.515, 10.771, 8.409], [1.634, 0.176, 0.146], [9.721, 9.874, 6.328], [9.269, 7.605, 7.157], [9.64, 0.188, 0.987], [4.396, 5.425, 6.742], [2.905, 5.051, 0.762], [6.011, 4.214, 4.878], [3.188, 5.109, 4.165], [5.681, 8.187, 9.369], [5.379, 10.715, 10.35], [10.477, 3.799, 8.184], [1.008, 2.257, 5.037], [6.024, 2.949, 0.06], [6.455, 7.087, 7.175], [3.72, 7.964, 5.542], [3.129, 7.448, 8.171], [3.865, 10.574, 4.819], [2.783, 4.582, 8.991], [5.28, 1.504, 3.257], [1.663, 4.492, 6.469], [7.517, 1.336, 1.726], [10.214, 0.742, 3.502], [3.61, 2.101, 0.656], [1.777, 2.026, 7.723], [6.11, 9.416, 3.924], [4.652, 2.609, 8.564], [6.661, 9.083, 1.041], [5.185, 4.309, 2.136], [0.334, 2.675, 1.654], [8.058, 6.694, 4.164], [4.254, 9.89, 1.691], [9.27, 4.706, 5.647], [2.616, 2.927, 3.082], [1.14, 2.878, 10.177], [7.003, 4.056, 7.266], [4.98, 7.16, 0.887]], "Sn": [[1.964, 1.5, 1.722], [4.571, 3.3, 3.715], [4.902, 6.563, 8.345], [4.166, 3.791, 10.513], [5.103, 3.506, 6.764], [5.426, 0.682, 8.531], [5.846, 0.258, 4.93], [2.093, 9.356, 1.308], [9.397, 5.262, 3.724], [4.184, 8.869, 3.717], [9.196, 5.899, 0.107]], "W": [[1.815, 3.778, 4.757], [1.336, 3.525, 8.524], [5.1, 8.781, 0.174], [8.691, 0.218, 2.744], [10.876, 8.561, 6.931]]}}, "structure_relaxed_by_dft": {"cubic_cell_side_angstrom": 10.872, "positions_angstrom": {"In": [[7.218, 3.727, 1.679], [5.445, 1.013, 1.205], [6.262, 6.291, 5.269], [1.53, 7.301, 9.651], [7.735, 7.86, 8.68], [7.241, 3.701, 9.287], [3.883, 6.039, 2.344], [8.75, 0.497, 7.823], [2.46, 6.452, 6.247], [1.543, 0.15, 8.888], [9.662, 5.555, 7.444], [10.034, 1.985, 10.864], [9.857, 9.557, 10.452], [7.953, 2.963, 5.48], [3.538, 9.59, 6.735], [7.215, 7.734, 2.522], [0.027, 0.51, 5.42], [0.959, 4.557, 1.064]], "O": [[5.414, 5.167, 9.617], [1.325, 10.152, 6.665], [7.741, 0.688, 4.307], [7.628, 5.84, 1.43], [5.362, 7.03, 3.502], [8.768, 7.797, 10.603], [0.502, 8.997, 8.701], [6.134, 1.873, 6.086], [9.398, 1.708, 6.333], [8.31, 9.782, 8.981], [3.631, 2.914, 5.496], [5.735, 10.299, 6.943], [10.247, 5.662, 1.921], [0.556, 8.38, 0.468], [3.151, 8.585, 10.593], [0.813, 7.802, 5.473], [10.375, 0.693, 9.237], [2.737, 7.882, 2.669], [8.672, 9.345, 2.821], [8.326, 5.675, 9.104], [0.506, 4.738, 4.02], [0.672, 6.659, 7.68], [8.395, 3.556, 3.393], [8.775, 3.678, 0.026], [0.259, 5.676, 10.279], [1.841, 10.701, 2.793], [7.254, 1.573, 8.8], [3.522, 10.769, 8.391], [1.63, 0.182, 0.154], [9.701, 9.847, 6.282], [9.259, 7.617, 7.17], [9.576, 0.2, 0.974], [4.379, 5.416, 6.749], [2.929, 5.046, 0.75], [6.014, 4.217, 4.885], [3.143, 5.146, 4.199], [5.665, 8.188, 9.36], [5.365, 10.716, 10.346], [10.437, 3.777, 8.134], [1.055, 2.209, 5.052], [6.013, 2.965, 0.058], [6.443, 7.099, 7.155], [3.757, 7.921, 5.509], [3.131, 7.5, 8.104], [3.861, 10.538, 4.863], [2.774, 4.583, 8.987], [5.236, 1.478, 3.28], [1.678, 4.443, 6.505], [7.486, 1.375, 1.745], [10.212, 0.768, 3.474], [3.6, 2.108, 0.661], [1.76, 1.997, 7.75], [6.109, 9.412, 3.915], [4.642, 2.606, 8.567], [6.657, 9.104, 1.04], [5.186, 4.309, 2.163], [0.332, 2.657, 1.665], [8.073, 6.717, 4.144], [4.237, 9.878, 1.696], [9.192, 4.736, 5.644], [2.619, 2.944, 3.087], [1.084, 2.951, 10.16], [6.999, 4.063, 7.273], [4.986, 7.161, 0.892]], "Sn": [[1.967, 1.496, 1.737], [4.582, 3.29, 3.731], [4.888, 6.573, 8.324], [4.164, 3.788, 10.464], [5.106, 3.514, 6.774], [5.435, 0.682, 8.518], [5.838, 0.247, 4.949], [2.077, 9.341, 1.319], [9.385, 5.261, 3.71], [4.184, 8.86, 3.714], [9.188, 5.907, 0.126]], "W": [[1.819, 3.756, 4.756], [1.321, 3.544, 8.458], [5.085, 8.791, 0.18], [8.677, 0.237, 2.745], [0.008, 8.538, 6.886]]}}, "run_times": ["melt and quench on the learned potential PET-MAD-S 1.6 (with VASP's single points, to correct its pressure), 6 runs (98 to 102 atoms): 3,094 to 6,277 s each on 16 vCPUs (AMD EPYC).", "r²SCAN+rVV10 relaxation in VASP, 6 runs (98 to 102 atoms): 653 to 5,426 s each on 16 vCPUs (AMD EPYC).", "r²SCAN response to a field in VASP, 4 runs (98 to 102 atoms): 3,097 to 4,238 s each on 16 vCPUs (AMD EPYC).", "r²SCAN+rVV10 force constants in VASP, 4 runs (98 to 102 atoms): 894 to 1,679 s each on 16 vCPUs (AMD EPYC).", "r²SCAN+rVV10 elastic constants in VASP, 6 runs (98 to 102 atoms): 1,321 to 2,961 s each on 16 vCPUs (AMD EPYC, Intel Xeon).", "HSE06 levels in VASP, 4 runs (98 to 102 atoms): 259 to 600 s each on 16 vCPUs (AMD EPYC).", "r²SCAN optical spectrum in VASP, 4 runs (98 to 102 atoms): 2,280 to 3,621 s each on 16 vCPUs (AMD EPYC)."]}